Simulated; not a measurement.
{"formula": "CoNb2Se4S2", "space_group": "C2/m", "property": "band gap", "method": {"name": "HSE06, without phonons or spin–orbit coupling", "program": "dft", "known_error": "In our tests HSE06 left no gap in two magnets that are measured to have one of about 1 eV or more."}, "notes": ["The calculation keeps the crystal's symmetry, so it could miss a gap that needs orbitals or charges to order, or atoms to pair.", "Spin–orbit coupling, which is left out, can open a gap in a partly filled 4d or 5d shell.", "The remaining notes are on the crystal's structure and ground state.", "Without a U, r²SCAN+rVV10 can turn an insulating sulfide or selenide with moments into a metal, as r²SCAN did GaV₄S₈ in our tests, though most such metals had no gap in HSE06 either.", "r²SCAN+rVV10 can give a metal moments that are too large, or that the real one lacks, and can choose the wrong order."], "caution": "The crystal's structure or ground state is in some doubt; see the notes after the results.", "structure": {"cell": {"a": 12.403, "b": 3.331, "c": 10.046, "beta": 116.2}, "sites": [["Co", "2a", 0, 0, 0], ["Nb", "4i", 0.327, 0, 0.7187], ["Se", "4i", 0.0042, 0, 0.7701], ["Se", "4i", 0.3415, 0, 0.4557], ["S", "4i", 0.1964, 0, 0.1145]], "relaxed_in": "r²SCAN+rVV10", "starting_structure": "a calculated one from the Open Quantum Materials Database"}, "values": {"band_gap_eV": 0.0}, "ground_state": {"method": "r²SCAN+rVV10", "program": "dft", "energy_above_hull_meV_per_atom": 76, "band_gap_eV": 0.0, "magnetic_order": "antiferromagnetic", "kind_of_order_is_decided_in_this_method": false}, "notes_on_the_results": {"notes": ["The remaining notes are on the crystal's structure and ground state.", "The magnetic order is undecided, since the lowest states are too close to rank with confidence."]}, "run_times": {"this_property": ["HSE06 single point with band energies, 2 runs (18 atoms, 60 k-points, bands at 7 k-points, spin-polarised): 63 to 80 s each on 32 vCPUs (AMD EPYC).", "PBEsol+U single point, 6 runs (18 atoms, 10 k-points, spin-polarised): 11 to 17 s each on 4 vCPUs (AMD EPYC), summing to 85 s.", "PBEsol+U search for the lowest filling of the orbitals (18 atoms, 10 k-points, spin-polarised, light settings): 86 s on 4 vCPUs (AMD EPYC).", "Together these used 88 vCPU-minutes."]}}